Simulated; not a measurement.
{"formula": "NiGeSbO6", "space_group": "P-31c", "property": "band gap", "method": {"name": "HSE06, without phonons or spin–orbit coupling, but for the values that name the coupling", "program": "dft", "known_error": "In our tests on 44 magnetic insulators of 3d metals, HSE06 missed the measured gap, mostly an edge of absorption, by 0.7 eV on average, and was usually too wide."}, "notes": ["Those differ slightly, which adds to the error of any difference between the runs, and can by itself fail a check.", "Whether the gap is direct is judged in the zone of the magnetic cell, which is twice as large as the crystal's primitive cell and folds its bands.", "HSE06 can hold up moments and open a false gap in a compound that is really a metal, as many with one d electron or a mixed valence are.", "That is with the moments along c, and is only an estimate, since a magnet's band edges may be other states in the two methods.", "The remaining notes are on the crystal's structure and ground state.", "r²SCAN+U can choose the wrong magnetic order, or give one to a crystal that really has none."], "caution": "The crystal's structure or ground state is in some doubt; see the notes after the results.", "values": {"band_gap_eV": 0.95, "gap_type": "indirect", "least_direct_gap_eV": 1.02, "band_gap_with_spin_orbit_eV": 0.95, "sizes_of_the_largest_moments_within_atomic_spheres_μB": {"Ni": 1.78, "O": 0.42}}, "structure": {"cell": {"a": 5.058, "c": 8.579}, "sites": [["Ni", "2b", 0, 0, 0], ["Ge", "2c", "1/3", "2/3", 0.25], ["Sb", "2d", "2/3", "1/3", 0.25], ["O", "12i", 0.0138, 0.3562, 0.1301]], "relaxed_in": "r²SCAN+U (U = 2.4 eV on Ni)", "starting_structure": "a calculated one from the Alexandria database"}, "ground_state": {"method": "r²SCAN+U", "program": "dft", "energy_above_hull_meV_per_atom": 171, "band_gap_eV": 0.27, "band_gap_with_spin_orbit_eV": 0.27, "magnetic_order": "antiferromagnetic"}, "notes_on_the_results": {"notes": ["Spin–orbit coupling doesn't change the gap in r²SCAN+U on this structure, and so is taken not to change HSE06's.", "The coupling changes the ground state's gap by at most a third, and on average narrows its direct gaps by under a third of the least one, so the bands are taken not to be inverted by it.", "The remaining notes are on the crystal's structure and ground state.", "In its magnetic order, a distortion strains the crystal by up to 2.8% and shifts atoms by up to 0.08 Å, which is averaged out in the structure that is given.", "The ground state's band edges weren't searched for again with spin–orbit coupling, so its gap with that may be too wide."]}, "run_times": {"this_property": ["HSE06 single point with band energies, 2 runs (36 atoms, 20 k-points, spin-polarised): 2.0 min (bands at 5 k-points) and 2.7 min (bands at 9 k-points) on 16 vCPUs (AMD EPYC).", "PBEsol+U single point, 2 runs (36 atoms, 12 k-points, spin-polarised): 21 to 29 s each on 4 vCPUs (AMD EPYC).", "PBEsol+U search for the lowest filling of the orbitals (36 atoms, 12 k-points, spin-polarised, light settings): 21 s on 4 vCPUs (AMD EPYC).", "HSE06 single point with band energies (36 atoms, 20 k-points, bands at 9 k-points, spin-polarised): 14 min on 16 vCPUs (AMD EPYC).", "Together these used 5.2 vCPU-hours."]}}